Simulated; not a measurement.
{"formula": "Sr3P4", "space_group": "Fdd2", "property": "dielectric response", "method": {"name": "r²SCAN perturbation theory for the field, and r²SCAN+rVV10 finite displacements for the vibrations, at 0 K", "program": "dft", "known_error": "In our tests against measurements, in r²SCAN, electronic permittivities of main-group and closed-shell compounds were typically 4% too high (65 crystals), and static ones under 20 were 4% off (85, mostly measured at room temperature)."}, "notes": ["In our tests on crystals that have gaps under 1.5 eV and no Pb or Bi, the electronic permittivity was up to 40% off.", "The indices and the reflectance, at normal incidence, hold well below the gap and above the vibrations, and the polarisability is by Clausius and Mossotti's relation. A single permittivity is a mean over directions, and the single index and the reflectance follow from the mean electronic permittivity. The principal indices are listed lowest first, and the birefringence is their spread.", "Tensors have x along a and y in the plane of a and b, and a Born tensor is that of the atom at its site's listed position, with a row for each direction of the field. An element's sites are numbered in the structure's order.", "The listed frequencies are harmonic, at Γ and transverse, with each degenerate set given once. Stability away from Γ wasn't calculated.", "The static permittivity is for a cell that keeps its shape, so it leaves out any part from a piezoelectric strain."], "caution": "Some of these results are doubtful; see the notes after them.", "structure": {"cell": {"a": 14.26, "b": 17.33, "c": 5.833}, "sites": [["Sr", "8a", 0, 0, 0], ["Sr", "16b", 0.0022, 0.1684, 0.5048], ["P", "16b", 0.0808, 0.4988, 1.002], ["P", "16b", 0.0915, 0.1726, 0.9948]], "relaxed_in": "r²SCAN+rVV10", "starting_structure": "a measured one from the Crystallography Open Database"}, "values": {"static_permittivity": 14.3, "electronic_permittivity": 8.33, "ionic_permittivity": 5.97, "refractive_index": 2.89, "principal_refractive_indices": [2.705, 2.844, 3.097], "birefringence": 0.392, "reflectance_below_the_gap": 0.236, "electronic_polarisability_Å3_per_formula_unit": 30.5, "static_permittivity_tensor": [[16.2, 0, 0], [0, 14.4, 0], [0, 0, 12.2]], "electronic_permittivity_tensor": [[9.59, 0, 0], [0, 8.09, 0], [0, 0, 7.32]], "born_charges_e": [{"site": "Sr1", "mean": 2.22, "tensor": [[1.61, 1.01, 0], [0.37, 2.26, 0], [0, 0, 2.78]]}, {"site": "Sr2", "mean": 2.37, "tensor": [[2.49, -0.19, 0.35], [0.33, 2.5, -0.28], [0.25, -0.35, 2.13]]}, {"site": "P1", "mean": -0.96, "tensor": [[-0.59, -0.86, 0.7], [-0.32, -1.04, -0.74], [0.52, -0.49, -1.25]]}, {"site": "P2", "mean": -2.52, "tensor": [[-2.71, -0.59, 0.85], [-0.35, -2.59, 0.5], [0.15, 0.07, -2.27]]}], "infrared_active_frequencies_cm-1": [80, 84, 90, 99, 104, 111, 117, 118, 125, 125, 136, 148, 158, 181, 184, 188, 193, 195, 198, 215, 219, 224, 247, 250, 257, 319, 396, 403, 407], "permittivity_that_each_adds": [0.35, 0.43, 0.01, 0.0, 0.04, 0.05, 0.12, 0.0, 0.28, 0.16, 0.3, 0.01, 0.45, 0.6, 0.58, 0.75, 0.39, 0.14, 0.01, 0.53, 0.46, 0.01, 0.02, 0.02, 0.0, 0.01, 0.08, 0.13, 0.03], "other_optical_frequencies_cm-1": [78, 103, 116, 154, 189, 206, 223, 242, 317, 403], "highest_polar_longitudinal_frequency_cm-1": 412}, "ground_state": {"method": "r²SCAN+rVV10", "program": "dft", "energy_above_hull_meV_per_atom": 0, "magnetic_order": "none"}, "notes_on_the_results": {"notes": ["The least direct gap is only 1.25 eV in r²SCAN, whose gaps are usually too narrow, so the electronic permittivity and the figures that follow from it may be too large. In our tests r²SCAN's ε∞ was 7% above measurement in GaAs, but 29% in Cu₂O, whose band edge has d states.", "Of the 5.97 that the ions add to the mean permittivity, 0.75 comes from the vibration at 188 cm⁻¹ (kinetic energy 66% P and 34% Sr), 0.60 from that at 181 cm⁻¹ (66% P and 34% Sr) and 0.58 from that at 184 cm⁻¹ (82% P and 18% Sr). The lowest vibration that adds 0.1 or more is at 80 cm⁻¹ (97% Sr), and adds 0.35. The polar vibrations' mean frequency, weighted by what each adds and taken over inverse squares, is 143 cm⁻¹.", "The lowest optical vibration's kinetic energy is 80% Sr and 20% P, and the highest one's 99% P.", "The remaining notes are on the crystal's structure and ground state.", "At its size, the gap in r²SCAN+rVV10 is typically 20 to 40% too narrow, by our tests, and can be under half the real one."]}, "run_times": {"this_property": ["r²SCAN+rVV10 finite-difference Γ-point phonons with their ground state (14 atoms, 81 k-points): 2.1 min on 16 vCPUs (AMD EPYC).", "r²SCAN DFPT permittivity and Born charges with their ground state (14 atoms, 81 k-points, further k-points of its own for the field's response): 36 s on 16 vCPUs (AMD EPYC).", "Together these used 43 vCPU-minutes."]}}